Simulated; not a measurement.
{"formula": "NpHBr6", "space_group": "C2/m", "property": "effective masses", "method": {"name": "r²SCAN+rVV10 without spin–orbit coupling or phonons, as the bare bands' conductivity masses, averaged over each edge's carriers at 300 K", "program": "The DFT code and BoltzTraP2 26.3.1", "known_error": "We have no test on magnets or on bands as narrow as its electrons', whose masses depend strongly on the functional, and whose real carriers often hop as small polarons."}, "notes": ["A carrier's mass is the harmonic mean over directions.", "The distance to the next band is the least at one k-point, among the states within 0.1 eV of the edge.", "The masses are averaged over magnetic domains.", "The moments are held in their order, which a real crystal may have lost at 300 K. Another order, even of nearly the same energy, can halve or double a heavy mass.", "Values are capped at 50 mₑ. A heavier mass is only rough, and the interpolation's noise can make it far too light.", "In reality an actinide's 5f bands are much changed by spin–orbit coupling and by correlation, which are left out, so the figures for any edge that is made of them are only a rough guide.", "The remaining notes are on the crystal's structure and ground state.", "A partly filled 5f shell has several states in r²SCAN, and a calculation can end in one that is up to 0.1 eV per atom above the lowest, with another gap and another ranking of the magnetic orders.", "The ground state's moments on neptunium are the spins alone, without the orbital moments that spin–orbit coupling brings. The real moments on neptunium, and their order, may be quite different, or they may vanish.", "r²SCAN puts the filled 5f levels of neptunium too high and the empty ones too low, so the real gap may be much wider than r²SCAN's, as it was by 1.5 to 2 eV in our tests of three dioxides.", "r²SCAN+rVV10 can choose the wrong magnetic order, or give one to a crystal that really has none."], "values": {"electron_mass_mₑ": 22, "electron_masses_by_direction_mₑ": {"along b": 13, "at 13° from the normal to the ab plane": 23, "at 13° from a": "over 50"}, "electron_density_of_states_mass_mₑ": 13, "effective_density_of_conduction_states_at_300_K_per_cm3": 1.1e+21, "distance_to_the_next_conduction_band_of_its_spin_eV": 0.0, "hole_mass_mₑ": 2.2, "hole_masses_by_direction_mₑ": {"at 10° from [101]": 1.2, "along b": 2.2, "at 10° from [10−1]": 12}, "hole_density_of_states_mass_mₑ": 3.0, "effective_density_of_valence_states_at_300_K_per_cm3": 1.3e+20, "distance_to_the_next_valence_band_of_its_spin_eV": 0.02}, "structure": {"cell": {"a": 6.884, "b": 11.505, "c": 6.888, "beta": 115.1}, "sites": [["Np", "2a", 0, 0, 0], ["H", "2c", 0, 0, 0.5], ["Br", "4i", 0.2238, 0, 0.7375], ["Br", "8j", 0.2551, 0.1615, 0.2468]], "relaxed_in": "r²SCAN+rVV10", "starting_structure": "a calculated one from the Alexandria database"}, "ground_state": {"method": "r²SCAN+rVV10", "program": "dft", "energy_above_hull_meV_per_atom": 39, "magnetic_order": "antiferromagnetic"}, "notes_on_the_results": {"notes": ["Electrons: 13.3 mₑ along b, 22.7 at 13° from the normal to the ab plane and 68 at 13° from a, with a harmonic mean of 22.4. Their density-of-states mass, with all bands and valleys, is 12.7 mₑ. At the edge's own wavevector, the next band of its spin lies 0.08 eV higher. Among the states within 0.1 eV of the edge, that vertical distance falls to zero.", "The magnetic cell is twice as large as the crystal's primitive cell. That folds the bands, so the next band can be the same one, brought from another wavevector."]}, "run_times": {"this_property": ["r²SCAN+rVV10 single point with band energies, 5 runs (16 atoms, 96 k-points, spin-polarised): from 49 s (bands at 55 k-points) to 2.5 min (bands at 320 k-points) on 16 vCPUs, summing to 8.1 min.", "BoltzTraP2, band interpolation and Boltzmann transport (16 atoms, 16 bands, 577 irreducible k-points): 12 s on 4 vCPUs (AMD EPYC).", "Together these used 2.2 vCPU-hours."]}}